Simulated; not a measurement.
{"formula": "MnSnMoO6", "space_group": "P4_2nm", "property": "infrared spectrum", "method": {"name": "r²SCAN+U (U = 1.7 eV on Mn and 2.7 eV on Mo), from the harmonic vibrations at Γ and the Born charges, with those charges from Berry phases, and with the electronic permittivity in HSE06", "program": "dft", "known_error": "In our tests of r²SCAN on 200 measured infrared and Raman lines of 41 crystals, half of the frequencies were within 1.6% and nine in ten within 7%, soft ones worst, but no intensity was compared with a measurement; none of those tests was on a magnet."}, "notes": ["In our tests HSE06's electronic permittivity was 5% below the measured one in MnO, and 7 to 25% below PBEsol+U's in four oxides.", "By symmetry, the optical modes are 3B1 + 9B2, seen in Raman spectra alone; 8A1 + 14E, seen in both Raman and infrared spectra; and 3A2, seen in neither.", "Only a few kinds of bond are examined in naming a mode's motion, so it may also stretch others.", "The lines are at their harmonic, transverse frequencies, and a negative one is imaginary. Stability away from Γ wasn't calculated. Intensities are areas, averaged over directions and for a mole of the formula as it's written. A relative one has the largest as 100, and is null where symmetry forbids the line. Brackets give the direction of the field that is absorbed. Only the main shares of the kinetic energy are given.", "The values leave out spin–orbit coupling.", "The remaining notes are on the crystal's structure and ground state.", "The gap in r²SCAN+U may be too narrow, but a U on Mo or W can also open a gap in a crystal that is really a metal.", "r²SCAN+U can choose the wrong magnetic order, or give one to a crystal that really has none."], "caution": "Some of these results are doubtful; see the notes after them.", "values": {"infrared_active_lines": 22, "strongest_line_cm-1": null, "as_calculated_for_the_unstable_structure": {"strongest_line_cm-1": 404, "its_intensity_km_per_mol": 3017, "total_intensity_km_per_mol": 12693, "highest_polar_longitudinal_frequency_cm-1": 789, "lines": [{"frequency_cm-1": -57, "symmetry": "E (⊥ c)", "relative_intensity": 64, "raman_active": true, "kinetic_energy": "O 80%"}, {"frequency_cm-1": 113, "symmetry": "E (⊥ c)", "relative_intensity": 27, "raman_active": true, "kinetic_energy": "Sn 63%, Mo 20%, O 17%"}, {"frequency_cm-1": 138, "symmetry": "B1", "relative_intensity": null, "raman_active": true, "kinetic_energy": "O 100%"}, {"frequency_cm-1": 149, "symmetry": "E (⊥ c)", "relative_intensity": 0, "raman_active": true, "kinetic_energy": "Mn 53%, Mo 28%"}, {"frequency_cm-1": 168, "symmetry": "B2", "relative_intensity": null, "raman_active": true, "kinetic_energy": "Sn 54%, Mo 24%, Mn 15%"}, {"frequency_cm-1": 215, "symmetry": "A2", "relative_intensity": null, "raman_active": false, "kinetic_energy": "O 100%"}, {"frequency_cm-1": 237, "symmetry": "B2", "relative_intensity": null, "raman_active": true, "kinetic_energy": "Mo 43%, Sn 31%, O 22%"}, {"frequency_cm-1": 253, "symmetry": "E (⊥ c)", "relative_intensity": 10, "raman_active": true, "kinetic_energy": "Sn 48%, Mn 32%"}, {"frequency_cm-1": 255, "symmetry": "A2", "relative_intensity": null, "raman_active": false, "kinetic_energy": "O 100%"}, {"frequency_cm-1": 265, "symmetry": "E (⊥ c)", "relative_intensity": 19, "raman_active": true, "kinetic_energy": "Mo 47%, O 37%"}, {"frequency_cm-1": 274, "symmetry": "A1 (∥ c)", "relative_intensity": 0, "raman_active": true, "kinetic_energy": "Sn 62%, Mo 17%, Mn 15%"}, {"frequency_cm-1": 280, "symmetry": "B2", "relative_intensity": null, "raman_active": true, "kinetic_energy": "Mn 65%, O 20%"}, {"frequency_cm-1": 286, "symmetry": "E (⊥ c)", "relative_intensity": 17, "raman_active": true, "kinetic_energy": "O 58%, Mn 23%"}, {"frequency_cm-1": 304, "symmetry": "E (⊥ c)", "relative_intensity": 6, "raman_active": true, "kinetic_energy": "O 86%"}, {"frequency_cm-1": 319, "symmetry": "E (⊥ c)", "relative_intensity": 10, "raman_active": true, "kinetic_energy": "O 40%, Mn 38%"}, {"frequency_cm-1": 320, "symmetry": "A1 (∥ c)", "relative_intensity": 1, "raman_active": true, "kinetic_energy": "Mn 54%, Mo 45%"}, {"frequency_cm-1": 350, "symmetry": "B1", "relative_intensity": null, "raman_active": true, "kinetic_energy": "O 100%"}, {"frequency_cm-1": 353, "symmetry": "E (⊥ c)", "relative_intensity": 3, "raman_active": true, "kinetic_energy": "O 64%"}, {"frequency_cm-1": 379, "symmetry": "B1", "relative_intensity": null, "raman_active": true, "kinetic_energy": "O 100%"}, {"frequency_cm-1": 404, "symmetry": "A1 (∥ c)", "relative_intensity": 100, "raman_active": true, "kinetic_energy": "O 71%", "motion": "stretches Mn–O and Mo–O"}, {"frequency_cm-1": 412, "symmetry": "A2", "relative_intensity": null, "raman_active": false, "kinetic_energy": "O 100%"}, {"frequency_cm-1": 451, "symmetry": "E (⊥ c)", "relative_intensity": 0, "raman_active": true, "kinetic_energy": "O 94%"}, {"frequency_cm-1": 476, "symmetry": "E (⊥ c)", "relative_intensity": 30, "raman_active": true, "kinetic_energy": "O 97%"}, {"frequency_cm-1": 493, "symmetry": "B2", "relative_intensity": null, "raman_active": true, "kinetic_energy": "O 93%", "motion": "stretches Mn–O"}, {"frequency_cm-1": 493, "symmetry": "A1 (∥ c)", "relative_intensity": 2, "raman_active": true, "kinetic_energy": "O 99%"}, {"frequency_cm-1": 505, "symmetry": "E (⊥ c)", "relative_intensity": 2, "raman_active": true, "kinetic_energy": "O 95%", "motion": "stretches Mo–O"}, {"frequency_cm-1": 525, "symmetry": "E (⊥ c)", "relative_intensity": 87, "raman_active": true, "kinetic_energy": "O 93%", "motion": "stretches Mn–O"}, {"frequency_cm-1": 543, "symmetry": "A1 (∥ c)", "relative_intensity": 2, "raman_active": true, "kinetic_energy": "O 99%"}, {"frequency_cm-1": 553, "symmetry": "B2", "relative_intensity": null, "raman_active": true, "kinetic_energy": "O 84%", "motion": "stretches Mn–O"}, {"frequency_cm-1": 600, "symmetry": "B2", "relative_intensity": null, "raman_active": true, "kinetic_energy": "O 87%", "motion": "stretches Mo–O"}, {"frequency_cm-1": 600, "symmetry": "A1 (∥ c)", "relative_intensity": 0, "raman_active": true, "kinetic_energy": "O 99%", "motion": "stretches Mn–O and Mo–O"}, {"frequency_cm-1": 620, "symmetry": "B2", "relative_intensity": null, "raman_active": true, "kinetic_energy": "O 97%", "motion": "stretches Mn–O"}, {"frequency_cm-1": 643, "symmetry": "E (⊥ c)", "relative_intensity": 36, "raman_active": true, "kinetic_energy": "O 95%", "motion": "stretches Mo–O"}, {"frequency_cm-1": 658, "symmetry": "B2", "relative_intensity": null, "raman_active": true, "kinetic_energy": "O 93%", "motion": "stretches Mo–O"}, {"frequency_cm-1": 670, "symmetry": "A1 (∥ c)", "relative_intensity": 0, "raman_active": true, "kinetic_energy": "O 99%"}, {"frequency_cm-1": 783, "symmetry": "A1 (∥ c)", "relative_intensity": 2, "raman_active": true, "kinetic_energy": "O 100%", "motion": "stretches Mo–O"}, {"frequency_cm-1": 800, "symmetry": "B2", "relative_intensity": null, "raman_active": true, "kinetic_energy": "O 99%", "motion": "stretches Mo–O"}]}}, "structure": {"cell": {"a": 4.595, "c": 9.543}, "sites": [["Mn", "2a", 0, 0, 0], ["Sn", "2a", 0, 0, 0.3335], ["Mo", "2a", 0, 0, 0.6673], ["O", "4c", 0.1909, 0.1909, 0.8275], ["O", "4c", 0.2012, 0.2012, 0.5035], ["O", "4c", 0.2068, 0.2068, 0.1668]], "relaxed_in": "r²SCAN+U (U = 1.7 eV on Mn and 2.7 eV on Mo)", "starting_structure": "a calculated one from the Alexandria database"}, "ground_state": {"method": "r²SCAN+U", "program": "dft", "energy_above_hull_meV_per_atom": 69, "magnetic_order": "ferromagnetic"}, "notes_on_the_results": {"notes": ["The second strongest line, at 525 cm⁻¹, is 87% as strong as the strongest, so a small error could make them change places. No line or strength counts as a value, since the structure is unstable.", "The Born charges, as means over directions and each element's atoms, are 3.67 for Mn, 4.80 for Sn, 7.02 for Mo and −2.58 for O. A line's dipole needn't follow from the mean Born charges, since their principal values run from 2.94 to 4.60 for Mn, from 4.97 to 9.39 for Mo and from −5.74 to −1.16 for O.", "An imaginary frequency means that in r²SCAN+U the crystal would distort along that vibration. Moving the atoms along the vibration at 57i cm⁻¹ would lower the space group to Cm or Pc, or further, depending on how its components are combined."]}, "run_times": {"this_property": ["r²SCAN+U finite-difference Γ-point phonons with their ground state (18 atoms, 128 k-points, spin-polarised): 5.9 min on 16 vCPUs (Intel Xeon).", "r²SCAN+U single point with Berry-phase polarisation, 22 runs (18 atoms, 256 k-points, spin-polarised): 27 s to 1.7 min each on 16 vCPUs (Intel Xeon), summing to 19 min.", "HSE06 single point (18 atoms, 75 k-points, spin-polarised): 2.9 min on 16 vCPUs (Intel Xeon).", "HSE06 DFPT permittivity and Born charges with their ground state (18 atoms, 75 k-points, further k-points of its own for the field's response, spin-polarised): 10 min on 32 vCPUs (Intel Xeon).", "Together these used 13 vCPU-hours."]}}